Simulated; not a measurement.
{"material": "amorphous Ti₀.₈Sr₀.₂O₁.₈ on 4H-SiC", "family": "amorphous insulators on GaN and silicon carbide", "design": {"channel": "4H-SiC", "host": "Ti", "guest": "Sr", "share": 0.2, "nitrogen": 0}, "what": "one periodic stack of amorphous Ti₀.₈Sr₀.₂O₁.₈ and 4H-SiC(0001), with two interfaces", "formula": "Sr7Ti28C120H24O75Si120", "method": "Quenched from the melt with the learned potential PET-MAD, and partly relaxed in r²SCAN with the channel's inner planes held. The barriers use this stack's line-up, HSE06 edges for the channel, and dielectric-dependent PBE0 edges for the vibrating glass. The channel is two mirrored halves, whose backs are capped with hydrogen and face each other across a gap.", "check_against_measurements": {"summary": "Barriers for holes were compared with 18 photoemission values from three groups, mostly of simple oxides on GaN. A change of insulator within one group's values was 0.63 eV off, against 1.03 eV for predicting no change, but among the metal oxides alone it was hardly better than predicting no change. Barriers for electrons failed the same check (1.6 eV off, no better than no change), and oxynitrides, the interface's own dipole and the other properties are unchecked.", "properties": {"barrier for holes": {"bar": "missed, with an error in a change of 0.63 eV, where 0.5 was allowed and predicting no change gives 1.03", "least_change_taken_as_resolved": "0.65 eV"}}, "failed": {"barrier for electrons": "an error in a change of 1.63 eV, against a bar of 0.50 and 1.60 for predicting no change"}}, "known_limit": "Against 12 measured cases on GaN and SiC, ten of this method's conduction edges were within about 0.8 eV, as often high as low. MgO's was about 3 eV too low, and that of an oxide of Al and Ti 1.5 eV too high. So a change in the barrier for electrons between insulators was no better than predicting none.", "caveats": ["By our own rule, a cell is partly crystallised if its cations' strongest Bragg peak is over half a perfect crystal's. Glassy ones have 0.15 to 0.4 of it, and some lie between.", "The hybrid's gaps of these glasses can miss those of real films by about 2 eV either way. Silica's is 9.9 eV against a measured 8.9 (Afanas'ev and Stesmans, 2000), and MgO's barriers on GaN are 2.3 eV for holes and 0.1 for electrons, against a measured 1.2 and 2.8 (Supardan and colleagues, 2019)."], "quench_ps": 13.8, "partly_crystallised": false, "strongest_bragg_peak_of_the_cations": 0.288, "barriers_ev": {"electrons": -0.535, "holes": 2.388}, "r2scan_gap_at_one_k_point_ev": 1.488, "largest_force_left_ev_angstrom": 0.082, "structure_from_learned_potential": {"lattice_angstrom": [[9.228, 5.328, 0.0], [-9.228, 5.328, 0.0], [0.0, 0.0, 45.889]], "sites_fractional": [["Si", 0.9997, 0.5044, 0.5958], ["Si", 0.1642, 0.8346, 0.598], ["Si", 0.9998, 0.0037, 0.5975], ["Si", 0.1678, 0.341, 0.5982], ["Si", 0.3301, 0.6691, 0.598], ["Si", 0.3391, 0.1724, 0.5981], ["Si", 0.5049, 0.5044, 0.5969], ["Si", 0.6686, 0.8332, 0.5973], ["Si", 0.5021, 0.0051, 0.5984], ["Si", 0.6693, 0.3392, 0.5954], ["Si", 0.8397, 0.6735, 0.5949], ["Si", 0.8349, 0.1651, 0.5982], ["C", 0.1671, 0.6709, 0.5827], ["C", 0.334, 0.002, 0.5847], ["C", 0.1698, 0.1723, 0.5852], ["C", 0.3364, 0.5044, 0.584], ["C", 0.5011, 0.8366, 0.5851], ["C", 0.5015, 0.3372, 0.5826], ["C", 0.6694, 0.6693, 0.5827], ["C", 0.8328, 0.0, 0.583], ["C", 0.6691, 0.1692, 0.584], ["C", 0.8345, 0.5041, 0.5823], ["C", 0.0039, 0.8401, 0.5826], ["C", 0.9994, 0.3345, 0.5838], ["Si", 0.167, 0.6677, 0.5422], ["Si", 0.3333, 0.0001, 0.543], ["Si", 0.1673, 0.1679, 0.5432], ["Si", 0.3336, 0.5006, 0.5427], ["Si", 0.5001, 0.8341, 0.5431], ["Si", 0.4998, 0.3339, 0.5421], ["Si", 0.667, 0.6672, 0.542], ["Si", 0.833, 0.9998, 0.5424], ["Si", 0.6671, 0.1666, 0.5426], ["Si", 0.8335, 0.5006, 0.5417], ["Si", 0.001, 0.8348, 0.542], ["Si", 0.9998, 0.333, 0.5426], ["C", 0.1667, 0.5, 0.5287], ["C", 0.3333, 0.8333, 0.5287], ["C", 0.1667, 1.0, 0.5287], ["C", 0.3333, 0.3333, 0.5287], ["C", 0.5, 0.6667, 0.5287], ["C", 0.5, 0.1667, 0.5287], ["C", 0.6667, 0.5, 0.5287], ["C", 0.8333, 0.8333, 0.5287], ["C", 0.6667, 1.0, 0.5287], ["C", 0.8333, 0.3333, 0.5287], ["C", 0.0, 0.6667, 0.5287], ["C", 0.0, 0.1667, 0.5287], ["Si", 0.1667, 0.5, 0.4874], ["Si", 0.3333, 0.8333, 0.4874], ["Si", 0.1667, 1.0, 0.4874], ["Si", 0.3333, 0.3333, 0.4874], ["Si", 0.5, 0.6667, 0.4874], ["Si", 0.5, 0.1667, 0.4874], ["Si", 0.6667, 0.5, 0.4874], ["Si", 0.8333, 0.8333, 0.4874], ["Si", 0.6667, 1.0, 0.4874], ["Si", 0.8333, 0.3333, 0.4874], ["Si", 0.0, 0.6667, 0.4874], ["Si", 0.0, 0.1667, 0.4874], ["C", 0.1667, 0.6667, 0.4737], ["C", 0.3333, 0.0, 0.4737], ["C", 0.1667, 0.1667, 0.4737], ["C", 0.3333, 0.5, 0.4737], ["C", 0.5, 0.8333, 0.4737], ["C", 0.5, 0.3333, 0.4737], ["C", 0.6667, 0.6667, 0.4737], ["C", 0.8333, 0.0, 0.4737], ["C", 0.6667, 0.1667, 0.4737], ["C", 0.8333, 0.5, 0.4737], ["C", 0.0, 0.8333, 0.4737], ["C", 0.0, 0.3333, 0.4737], ["Si", 0.1667, 0.6667, 0.4326], ["Si", 0.3333, 0.0, 0.4326], ["Si", 0.1667, 0.1667, 0.4326], ["Si", 0.3333, 0.5, 0.4326], ["Si", 0.5, 0.8333, 0.4326], ["Si", 0.5, 0.3333, 0.4326], ["Si", 0.6667, 0.6667, 0.4326], ["Si", 0.8333, 0.0, 0.4326], ["Si", 0.6667, 0.1667, 0.4326], ["Si", 0.8333, 0.5, 0.4326], ["Si", 0.0, 0.8333, 0.4326], ["Si", 0.0, 0.3333, 0.4326], ["C", 1.0, 0.5, 0.419], ["C", 0.1667, 0.8333, 0.419], ["C", 0.0, 0.0, 0.419], ["C", 0.1667, 0.3333, 0.419], ["C", 0.3333, 0.6667, 0.419], ["C", 0.3333, 0.1667, 0.419], ["C", 0.5, 0.5, 0.419], ["C", 0.6667, 0.8333, 0.419], ["C", 0.5, 1.0, 0.419], ["C", 0.6667, 0.3333, 0.419], ["C", 0.8333, 0.6667, 0.419], ["C", 0.8333, 0.1667, 0.419], ["Si", 1.0, 0.5, 0.3777], ["Si", 0.1667, 0.8333, 0.3777], ["Si", 0.0, 0.0, 0.3777], ["Si", 0.1667, 0.3333, 0.3777], ["Si", 0.3333, 0.6667, 0.3777], ["Si", 0.3333, 0.1667, 0.3777], ["Si", 0.5, 0.5, 0.3777], ["Si", 0.6667, 0.8333, 0.3777], ["Si", 0.5, 1.0, 0.3777], ["Si", 0.6667, 0.3333, 0.3777], ["Si", 0.8333, 0.6667, 0.3777], ["Si", 0.8333, 0.1667, 0.3777], ["C", 0.1667, 0.6667, 0.364], ["C", 0.3333, 0.0, 0.364], ["C", 0.1667, 0.1667, 0.364], ["C", 0.3333, 0.5, 0.364], ["C", 0.5, 0.8333, 0.364], ["C", 0.5, 0.3333, 0.364], ["C", 0.6667, 0.6667, 0.364], ["C", 0.8333, 0.0, 0.364], ["C", 0.6667, 0.1667, 0.364], ["C", 0.8333, 0.5, 0.364], ["C", 0.0, 0.8333, 0.364], ["C", 0.0, 0.3333, 0.364], ["H", 0.1667, 0.6667, 0.3406], ["H", 0.3333, 0.0, 0.3406], ["H", 0.1667, 0.1667, 0.3406], ["H", 0.3333, 0.5, 0.3406], ["H", 0.5, 0.8333, 0.3406], ["H", 0.5, 0.3333, 0.3406], ["H", 0.6667, 0.6667, 0.3406], ["H", 0.8333, 0.0, 0.3406], ["H", 0.6667, 0.1667, 0.3406], ["H", 0.8333, 0.5, 0.3406], ["H", 0.0, 0.8333, 0.3406], ["H", 0.0, 0.3333, 0.3406], ["Si", 0.9998, 0.4988, 0.997], ["Si", 0.1651, 0.8314, 0.0004], ["Si", 0.9997, 0.9992, 0.0027], ["Si", 0.1692, 0.3326, 0.9993], ["Si", 0.3338, 0.668, 0.9985], ["Si", 0.333, 0.164, 1.0], ["Si", 0.5005, 0.4961, 0.9981], ["Si", 0.6689, 0.8353, 0.9994], ["Si", 0.4973, 0.9976, 0.0001], ["Si", 0.6627, 0.3301, 0.9996], ["Si", 0.8361, 0.6669, 0.9991], ["Si", 0.8342, 0.1668, 0.0009], ["C", 0.1651, 0.6653, 0.013], ["C", 0.3317, 0.9983, 0.0141], ["C", 0.1677, 0.1656, 0.0139], ["C", 0.3355, 0.4999, 0.0126], ["C", 0.502, 0.834, 0.0134], ["C", 0.498, 0.331, 0.0137], ["C", 0.6669, 0.6654, 0.012], ["C", 0.834, 0.0004, 0.0146], ["C", 0.6659, 0.1653, 0.0134], ["C", 0.8318, 0.4981, 0.0125], ["C", 0.9996, 0.8323, 0.0144], ["C", 0.002, 0.3336, 0.0129], ["Si", 0.1661, 0.6661, 0.0542], ["Si", 0.333, 0.9996, 0.055], ["Si", 0.1672, 0.1669, 0.055], ["Si", 0.3339, 0.5001, 0.0541], ["Si", 0.5003, 0.8333, 0.0545], ["Si", 0.4996, 0.3332, 0.0547], ["Si", 0.6662, 0.666, 0.054], ["Si", 0.8332, 0.0001, 0.0553], ["Si", 0.6665, 0.1665, 0.0547], ["Si", 0.8332, 0.4998, 0.054], ["Si", 0.9999, 0.8327, 0.0552], ["Si", 0.0008, 0.3341, 0.0543], ["C", 0.1667, 0.5, 0.0685], ["C", 0.3333, 0.8333, 0.0685], ["C", 0.1667, 1.0, 0.0685], ["C", 0.3333, 0.3333, 0.0685], ["C", 0.5, 0.6667, 0.0685], ["C", 0.5, 0.1667, 0.0685], ["C", 0.6667, 0.5, 0.0685], ["C", 0.8333, 0.8333, 0.0685], ["C", 0.6667, 1.0, 0.0685], ["C", 0.8333, 0.3333, 0.0685], ["C", 0.0, 0.6667, 0.0685], ["C", 0.0, 0.1667, 0.0685], ["Si", 0.1667, 0.5, 0.1097], ["Si", 0.3333, 0.8333, 0.1097], ["Si", 0.1667, 1.0, 0.1097], ["Si", 0.3333, 0.3333, 0.1097], ["Si", 0.5, 0.6667, 0.1097], ["Si", 0.5, 0.1667, 0.1097], ["Si", 0.6667, 0.5, 0.1097], ["Si", 0.8333, 0.8333, 0.1097], ["Si", 0.6667, 1.0, 0.1097], ["Si", 0.8333, 0.3333, 0.1097], ["Si", 0.0, 0.6667, 0.1097], ["Si", 0.0, 0.1667, 0.1097], ["C", 0.1667, 0.6667, 0.1235], ["C", 0.3333, 0.0, 0.1235], ["C", 0.1667, 0.1667, 0.1235], ["C", 0.3333, 0.5, 0.1235], ["C", 0.5, 0.8333, 0.1235], ["C", 0.5, 0.3333, 0.1235], ["C", 0.6667, 0.6667, 0.1235], ["C", 0.8333, 0.0, 0.1235], ["C", 0.6667, 0.1667, 0.1235], ["C", 0.8333, 0.5, 0.1235], ["C", 0.0, 0.8333, 0.1235], ["C", 0.0, 0.3333, 0.1235], ["Si", 0.1667, 0.6667, 0.1646], ["Si", 0.3333, 0.0, 0.1646], ["Si", 0.1667, 0.1667, 0.1646], ["Si", 0.3333, 0.5, 0.1646], ["Si", 0.5, 0.8333, 0.1646], ["Si", 0.5, 0.3333, 0.1646], ["Si", 0.6667, 0.6667, 0.1646], ["Si", 0.8333, 0.0, 0.1646], ["Si", 0.6667, 0.1667, 0.1646], ["Si", 0.8333, 0.5, 0.1646], ["Si", 0.0, 0.8333, 0.1646], ["Si", 0.0, 0.3333, 0.1646], ["C", 1.0, 0.5, 0.1782], ["C", 0.1667, 0.8333, 0.1782], ["C", 0.0, 0.0, 0.1782], ["C", 0.1667, 0.3333, 0.1782], ["C", 0.3333, 0.6667, 0.1782], ["C", 0.3333, 0.1667, 0.1782], ["C", 0.5, 0.5, 0.1782], ["C", 0.6667, 0.8333, 0.1782], ["C", 0.5, 1.0, 0.1782], ["C", 0.6667, 0.3333, 0.1782], ["C", 0.8333, 0.6667, 0.1782], ["C", 0.8333, 0.1667, 0.1782], ["Si", 1.0, 0.5, 0.2195], ["Si", 0.1667, 0.8333, 0.2195], ["Si", 0.0, 0.0, 0.2195], ["Si", 0.1667, 0.3333, 0.2195], ["Si", 0.3333, 0.6667, 0.2195], ["Si", 0.3333, 0.1667, 0.2195], ["Si", 0.5, 0.5, 0.2195], ["Si", 0.6667, 0.8333, 0.2195], ["Si", 0.5, 1.0, 0.2195], ["Si", 0.6667, 0.3333, 0.2195], ["Si", 0.8333, 0.6667, 0.2195], ["Si", 0.8333, 0.1667, 0.2195], ["C", 0.1667, 0.6667, 0.2332], ["C", 0.3333, 0.0, 0.2332], ["C", 0.1667, 0.1667, 0.2332], ["C", 0.3333, 0.5, 0.2332], ["C", 0.5, 0.8333, 0.2332], ["C", 0.5, 0.3333, 0.2332], ["C", 0.6667, 0.6667, 0.2332], ["C", 0.8333, 0.0, 0.2332], ["C", 0.6667, 0.1667, 0.2332], ["C", 0.8333, 0.5, 0.2332], ["C", 0.0, 0.8333, 0.2332], ["C", 0.0, 0.3333, 0.2332], ["H", 0.1667, 0.6667, 0.2565], ["H", 0.3333, 0.0, 0.2565], ["H", 0.1667, 0.1667, 0.2565], ["H", 0.3333, 0.5, 0.2565], ["H", 0.5, 0.8333, 0.2565], ["H", 0.5, 0.3333, 0.2565], ["H", 0.6667, 0.6667, 0.2565], ["H", 0.8333, 0.0, 0.2565], ["H", 0.6667, 0.1667, 0.2565], ["H", 0.8333, 0.5, 0.2565], ["H", 0.0, 0.8333, 0.2565], ["H", 0.0, 0.3333, 0.2565], ["O", 0.1097, 0.7051, 0.7439], ["Ti", 0.1055, 0.8208, 0.8338], ["O", 0.9195, 0.7916, 0.8424], ["O", 0.6423, 0.3162, 0.9639], ["O", 0.7537, 0.3976, 0.8335], ["O", 0.6679, 0.8158, 0.6332], ["Ti", 0.8689, 0.4444, 0.6873], ["O", 0.8185, 0.1205, 0.7523], ["O", 0.0124, 0.4061, 0.7934], ["O", 0.7669, 0.9271, 0.8505], ["Sr", 0.8238, 0.3322, 0.9299], ["O", 0.851, 0.6861, 0.6305], ["O", 0.5267, 0.5169, 0.6328], ["Ti", 0.7157, 0.8606, 0.8884], ["O", 0.648, 0.4207, 0.911], ["O", 0.1793, 0.318, 0.964], ["O", 0.1236, 0.9738, 0.7507], ["O", 0.8356, 0.8461, 0.6756], ["O", 0.5741, 0.1051, 0.8081], ["Ti", 0.0144, 0.7709, 0.7613], ["Ti", 0.6885, 0.6626, 0.654], ["O", 0.8892, 0.9363, 0.7283], ["Ti", 0.913, 0.9424, 0.8249], ["Ti", 0.1355, 0.5025, 0.6563], ["Ti", 0.2273, 0.6507, 0.7184], ["O", 0.8358, 0.1427, 0.6335], ["O", 0.5629, 0.4041, 0.7343], ["Ti", 0.7542, 0.9162, 0.7618], ["O", 0.059, 0.6333, 0.8331], ["O", 0.1595, 0.8461, 0.9642], ["O", 0.2921, 0.6062, 0.7498], ["O", 0.0056, 0.156, 0.9206], ["O", 0.0692, 0.6339, 0.6821], ["Ti", 0.1744, 0.1849, 0.9359], ["O", 0.548, 0.9715, 0.859], ["O", 0.9809, 0.3653, 0.6762], ["O", 0.6981, 0.259, 0.6807], ["O", 0.6935, 0.8583, 0.9641], ["Sr", 0.3968, 0.8924, 0.7662], ["O", 0.611, 0.8875, 0.7918], ["O", 0.3372, 0.3168, 0.9169], ["O", 0.4425, 0.2061, 0.6869], ["O", 0.332, 0.1595, 0.9634], ["O", 0.5519, 0.1158, 0.7321], ["Ti", 0.012, 0.7569, 0.6644], ["Sr", 0.3711, 0.4457, 0.7621], ["O", 0.0006, 0.5164, 0.6307], ["Ti", 0.5108, 0.3327, 0.9365], ["O", 0.8541, 0.8584, 0.9149], ["Ti", 0.9622, 0.2294, 0.7819], ["Ti", 0.7304, 0.1712, 0.7161], ["O", 0.4542, 0.1268, 0.912], ["O", 0.8529, 0.3799, 0.7235], ["O", 0.9966, 0.9992, 0.9654], ["O", 0.6632, 0.3413, 0.631], ["Ti", 0.9105, 0.4887, 0.8104], ["O", 0.8626, 0.1148, 0.8126], ["Ti", 0.8278, 0.0151, 0.9408], ["Sr", 0.4885, 0.8179, 0.6709], ["O", 0.99, 0.4889, 0.9624], ["Ti", 0.4134, 0.9875, 0.8813], ["O", 0.1433, 0.8288, 0.6336], ["Ti", 0.566, 0.2824, 0.8095], ["Sr", 0.3845, 0.5728, 0.9271], ["O", 0.737, 0.0393, 0.6915], ["Ti", 0.4465, 0.2171, 0.7266], ["Ti", 0.5354, 0.1923, 0.6537], ["O", 0.1655, 0.8759, 0.7948], ["O", 0.6328, 0.7614, 0.7404], ["O", 0.8637, 0.6929, 0.9636], ["O", 0.573, 0.684, 0.8872], ["O", 0.3637, 0.8285, 0.7131], ["O", 0.7053, 0.9971, 0.9117], ["O", 0.1088, 0.0513, 0.8233], ["O", 0.5845, 0.4693, 0.7913], ["O", 0.3687, 0.1889, 0.6333], ["Ti", 0.1939, 0.0806, 0.7852], ["O", 0.8124, 0.5996, 0.6804], ["O", 0.1574, 0.9922, 0.9225], ["Ti", 0.0832, 0.0382, 0.7129], ["O", 0.0465, 0.1429, 0.6847], ["O", 0.7444, 0.3572, 0.7786], ["O", 0.3365, 0.8553, 0.9102], ["O", 0.5066, 0.0221, 0.6349], ["Ti", 0.717, 0.4939, 0.7641], ["Ti", 0.3329, 0.9754, 0.9396], ["O", 0.8346, 0.6662, 0.7382], ["O", 0.2581, 0.9267, 0.8573], ["O", 0.312, 0.6642, 0.6331], ["O", 0.1006, 0.9083, 0.691], ["O", 0.4742, 0.9958, 0.9647], ["O", 0.2691, 0.5528, 0.6871], ["O", 0.4687, 0.2792, 0.8389], ["O", 0.3855, 0.178, 0.7772], ["O", 0.266, 0.2109, 0.723], ["O", 0.5868, 0.6382, 0.6876], ["Sr", 0.322, 0.3458, 0.6719], ["O", 0.5061, 0.4795, 0.9621], ["Ti", 0.9896, 0.8519, 0.9414], ["Ti", 0.6541, 0.0095, 0.8238], ["Ti", 0.8855, 0.0454, 0.6618], ["O", 0.8748, 0.8858, 0.7861], ["O", 0.3384, 0.6767, 0.9642], ["O", 0.9893, 0.0074, 0.6326], ["O", 0.829, 0.1569, 0.9648], ["Sr", 0.6344, 0.5048, 0.8636], ["Ti", 0.7576, 0.7456, 0.7123], ["O", 0.1279, 0.2175, 0.7768], ["O", 0.8929, 0.6269, 0.7887], ["O", 0.1697, 0.3658, 0.6337]]}, "structure_after_r2scan": {"lattice_angstrom": [[9.228, 5.328, 0.0], [-9.228, 5.328, 0.0], [0.0, 0.0, 45.889]], "sites_fractional": [["Si", 0.9979, 0.5024, 0.5962], ["Si", 0.1628, 0.8315, 0.598], ["Si", 0.9969, 0.9995, 0.5976], ["Si", 0.1658, 0.3369, 0.5978], ["Si", 0.3275, 0.6652, 0.5978], ["Si", 0.3371, 0.1693, 0.5978], ["Si", 0.5016, 0.5013, 0.5965], ["Si", 0.6663, 0.8307, 0.5975], ["Si", 0.4996, 0.0016, 0.5982], ["Si", 0.6671, 0.3357, 0.5956], ["Si", 0.837, 0.6696, 0.5952], ["Si", 0.832, 0.1613, 0.5983], ["C", 0.1652, 0.668, 0.5829], ["C", 0.332, 0.9992, 0.5847], ["C", 0.1673, 0.1684, 0.5854], ["C", 0.3337, 0.5013, 0.5838], ["C", 0.4988, 0.8334, 0.5853], ["C", 0.5, 0.3347, 0.5828], ["C", 0.6677, 0.667, 0.5829], ["C", 0.8311, 0.9974, 0.5832], ["C", 0.6671, 0.1664, 0.5842], ["C", 0.8326, 0.5011, 0.5826], ["C", 0.0016, 0.8366, 0.5831], ["C", 0.9972, 0.3323, 0.5843], ["Si", 0.1666, 0.6672, 0.5423], ["Si", 0.3329, 0.9994, 0.5429], ["Si", 0.1668, 0.167, 0.5431], ["Si", 0.3332, 0.5001, 0.5426], ["Si", 0.4997, 0.8335, 0.543], ["Si", 0.4997, 0.3335, 0.5421], ["Si", 0.6669, 0.6669, 0.542], ["Si", 0.8328, 0.9993, 0.5424], ["Si", 0.6669, 0.1662, 0.5426], ["Si", 0.8331, 0.5, 0.5418], ["Si", 0.0005, 0.8342, 0.5422], ["Si", 0.9992, 0.3327, 0.5427], ["C", 0.1667, 0.5, 0.5287], ["C", 0.3333, 0.8333, 0.5287], ["C", 0.1667, 1.0, 0.5287], ["C", 0.3333, 0.3333, 0.5287], ["C", 0.5, 0.6667, 0.5287], ["C", 0.5, 0.1667, 0.5287], ["C", 0.6667, 0.5, 0.5287], ["C", 0.8333, 0.8333, 0.5287], ["C", 0.6667, 1.0, 0.5287], ["C", 0.8333, 0.3333, 0.5287], ["C", 0.0, 0.6667, 0.5287], ["C", 0.0, 0.1667, 0.5287], ["Si", 0.1667, 0.5, 0.4874], ["Si", 0.3333, 0.8333, 0.4874], ["Si", 0.1667, 1.0, 0.4874], ["Si", 0.3333, 0.3333, 0.4874], ["Si", 0.5, 0.6667, 0.4874], ["Si", 0.5, 0.1667, 0.4874], ["Si", 0.6667, 0.5, 0.4874], ["Si", 0.8333, 0.8333, 0.4874], ["Si", 0.6667, 1.0, 0.4874], ["Si", 0.8333, 0.3333, 0.4874], ["Si", 0.0, 0.6667, 0.4874], ["Si", 0.0, 0.1667, 0.4874], ["C", 0.1667, 0.6667, 0.4737], ["C", 0.3333, 0.0, 0.4737], ["C", 0.1667, 0.1667, 0.4737], ["C", 0.3333, 0.5, 0.4737], ["C", 0.5, 0.8333, 0.4737], ["C", 0.5, 0.3333, 0.4737], ["C", 0.6667, 0.6667, 0.4737], ["C", 0.8333, 0.0, 0.4737], ["C", 0.6667, 0.1667, 0.4737], ["C", 0.8333, 0.5, 0.4737], ["C", 0.0, 0.8333, 0.4737], ["C", 0.0, 0.3333, 0.4737], ["Si", 0.1667, 0.6667, 0.4326], ["Si", 0.3333, 0.0, 0.4326], ["Si", 0.1667, 0.1667, 0.4326], ["Si", 0.3333, 0.5, 0.4326], ["Si", 0.5, 0.8333, 0.4326], ["Si", 0.5, 0.3333, 0.4326], ["Si", 0.6667, 0.6667, 0.4326], ["Si", 0.8333, 0.0, 0.4326], ["Si", 0.6667, 0.1667, 0.4326], ["Si", 0.8333, 0.5, 0.4326], ["Si", 0.0, 0.8333, 0.4326], ["Si", 0.0, 0.3333, 0.4326], ["C", 1.0, 0.5, 0.419], ["C", 0.1667, 0.8333, 0.419], ["C", 0.0, 0.0, 0.419], ["C", 0.1667, 0.3333, 0.419], ["C", 0.3333, 0.6667, 0.419], ["C", 0.3333, 0.1667, 0.419], ["C", 0.5, 0.5, 0.419], ["C", 0.6667, 0.8333, 0.419], ["C", 0.5, 1.0, 0.419], ["C", 0.6667, 0.3333, 0.419], ["C", 0.8333, 0.6667, 0.419], ["C", 0.8333, 0.1667, 0.419], ["Si", 1.0, 0.5, 0.3777], ["Si", 0.1667, 0.8333, 0.3777], ["Si", 0.0, 0.0, 0.3777], ["Si", 0.1667, 0.3333, 0.3777], ["Si", 0.3333, 0.6667, 0.3777], ["Si", 0.3333, 0.1667, 0.3777], ["Si", 0.5, 0.5, 0.3777], ["Si", 0.6667, 0.8333, 0.3777], ["Si", 0.5, 1.0, 0.3777], ["Si", 0.6667, 0.3333, 0.3777], ["Si", 0.8333, 0.6667, 0.3777], ["Si", 0.8333, 0.1667, 0.3777], ["C", 0.1667, 0.6667, 0.364], ["C", 0.3333, 0.0, 0.364], ["C", 0.1667, 0.1667, 0.364], ["C", 0.3333, 0.5, 0.364], ["C", 0.5, 0.8333, 0.364], ["C", 0.5, 0.3333, 0.364], ["C", 0.6667, 0.6667, 0.364], ["C", 0.8333, 0.0, 0.364], ["C", 0.6667, 0.1667, 0.364], ["C", 0.8333, 0.5, 0.364], ["C", 0.0, 0.8333, 0.364], ["C", 0.0, 0.3333, 0.364], ["H", 0.1667, 0.6667, 0.3406], ["H", 0.3333, 0.0, 0.3406], ["H", 0.1667, 0.1667, 0.3406], ["H", 0.3333, 0.5, 0.3406], ["H", 0.5, 0.8333, 0.3406], ["H", 0.5, 0.3333, 0.3406], ["H", 0.6667, 0.6667, 0.3406], ["H", 0.8333, 0.0, 0.3406], ["H", 0.6667, 0.1667, 0.3406], ["H", 0.8333, 0.5, 0.3406], ["H", 0.0, 0.8333, 0.3406], ["H", 0.0, 0.3333, 0.3406], ["Si", 0.0, 0.4981, 0.9974], ["Si", 0.1652, 0.8305, 0.0008], ["Si", 0.9992, 0.9984, 0.0026], ["Si", 0.1687, 0.3315, 0.999], ["Si", 0.3336, 0.6682, 0.9993], ["Si", 0.3339, 0.1646, 0.0002], ["Si", 0.5004, 0.4996, 0.9996], ["Si", 0.6691, 0.8353, 0.9998], ["Si", 0.4966, 0.9972, 0.9997], ["Si", 0.6633, 0.3311, 0.0008], ["Si", 0.8362, 0.6663, 0.9999], ["Si", 0.8334, 0.1657, 0.0003], ["C", 0.1648, 0.6647, 0.0133], ["C", 0.3321, 0.9984, 0.0139], ["C", 0.1676, 0.165, 0.0136], ["C", 0.3338, 0.4994, 0.0129], ["C", 0.5022, 0.8344, 0.0134], ["C", 0.498, 0.3324, 0.014], ["C", 0.6677, 0.6665, 0.0125], ["C", 0.8342, 0.0007, 0.0145], ["C", 0.6656, 0.1648, 0.0131], ["C", 0.8326, 0.4981, 0.0129], ["C", 0.0001, 0.8325, 0.0145], ["C", 0.0015, 0.3322, 0.0126], ["Si", 0.1659, 0.6659, 0.0544], ["Si", 0.333, 0.9995, 0.0549], ["Si", 0.1671, 0.1666, 0.055], ["Si", 0.3332, 0.4998, 0.0543], ["Si", 0.5005, 0.8337, 0.0545], ["Si", 0.4993, 0.3332, 0.055], ["Si", 0.6665, 0.6664, 0.0544], ["Si", 0.8333, 0.0003, 0.0553], ["Si", 0.6664, 0.166, 0.0546], ["Si", 0.8334, 0.4998, 0.0543], ["Si", 1.0, 0.8328, 0.0553], ["Si", 0.0006, 0.3335, 0.0542], ["C", 0.1667, 0.5, 0.0685], ["C", 0.3333, 0.8333, 0.0685], ["C", 0.1667, 1.0, 0.0685], ["C", 0.3333, 0.3333, 0.0685], ["C", 0.5, 0.6667, 0.0685], ["C", 0.5, 0.1667, 0.0685], ["C", 0.6667, 0.5, 0.0685], ["C", 0.8333, 0.8333, 0.0685], ["C", 0.6667, 1.0, 0.0685], ["C", 0.8333, 0.3333, 0.0685], ["C", 0.0, 0.6667, 0.0685], ["C", 0.0, 0.1667, 0.0685], ["Si", 0.1667, 0.5, 0.1097], ["Si", 0.3333, 0.8333, 0.1097], ["Si", 0.1667, 1.0, 0.1097], ["Si", 0.3333, 0.3333, 0.1097], ["Si", 0.5, 0.6667, 0.1097], ["Si", 0.5, 0.1667, 0.1097], ["Si", 0.6667, 0.5, 0.1097], ["Si", 0.8333, 0.8333, 0.1097], ["Si", 0.6667, 1.0, 0.1097], ["Si", 0.8333, 0.3333, 0.1097], ["Si", 0.0, 0.6667, 0.1097], ["Si", 0.0, 0.1667, 0.1097], ["C", 0.1667, 0.6667, 0.1235], ["C", 0.3333, 0.0, 0.1235], ["C", 0.1667, 0.1667, 0.1235], ["C", 0.3333, 0.5, 0.1235], ["C", 0.5, 0.8333, 0.1235], ["C", 0.5, 0.3333, 0.1235], ["C", 0.6667, 0.6667, 0.1235], ["C", 0.8333, 0.0, 0.1235], ["C", 0.6667, 0.1667, 0.1235], ["C", 0.8333, 0.5, 0.1235], ["C", 0.0, 0.8333, 0.1235], ["C", 0.0, 0.3333, 0.1235], ["Si", 0.1667, 0.6667, 0.1646], ["Si", 0.3333, 0.0, 0.1646], ["Si", 0.1667, 0.1667, 0.1646], ["Si", 0.3333, 0.5, 0.1646], ["Si", 0.5, 0.8333, 0.1646], ["Si", 0.5, 0.3333, 0.1646], ["Si", 0.6667, 0.6667, 0.1646], ["Si", 0.8333, 0.0, 0.1646], ["Si", 0.6667, 0.1667, 0.1646], ["Si", 0.8333, 0.5, 0.1646], ["Si", 0.0, 0.8333, 0.1646], ["Si", 0.0, 0.3333, 0.1646], ["C", 1.0, 0.5, 0.1782], ["C", 0.1667, 0.8333, 0.1782], ["C", 0.0, 0.0, 0.1782], ["C", 0.1667, 0.3333, 0.1782], ["C", 0.3333, 0.6667, 0.1782], ["C", 0.3333, 0.1667, 0.1782], ["C", 0.5, 0.5, 0.1782], ["C", 0.6667, 0.8333, 0.1782], ["C", 0.5, 1.0, 0.1782], ["C", 0.6667, 0.3333, 0.1782], ["C", 0.8333, 0.6667, 0.1782], ["C", 0.8333, 0.1667, 0.1782], ["Si", 1.0, 0.5, 0.2195], ["Si", 0.1667, 0.8333, 0.2195], ["Si", 0.0, 0.0, 0.2195], ["Si", 0.1667, 0.3333, 0.2195], ["Si", 0.3333, 0.6667, 0.2195], ["Si", 0.3333, 0.1667, 0.2195], ["Si", 0.5, 0.5, 0.2195], ["Si", 0.6667, 0.8333, 0.2195], ["Si", 0.5, 1.0, 0.2195], ["Si", 0.6667, 0.3333, 0.2195], ["Si", 0.8333, 0.6667, 0.2195], ["Si", 0.8333, 0.1667, 0.2195], ["C", 0.1667, 0.6667, 0.2332], ["C", 0.3333, 0.0, 0.2332], ["C", 0.1667, 0.1667, 0.2332], ["C", 0.3333, 0.5, 0.2332], ["C", 0.5, 0.8333, 0.2332], ["C", 0.5, 0.3333, 0.2332], ["C", 0.6667, 0.6667, 0.2332], ["C", 0.8333, 0.0, 0.2332], ["C", 0.6667, 0.1667, 0.2332], ["C", 0.8333, 0.5, 0.2332], ["C", 0.0, 0.8333, 0.2332], ["C", 0.0, 0.3333, 0.2332], ["H", 0.1667, 0.6667, 0.2565], ["H", 0.3333, 0.0, 0.2565], ["H", 0.1667, 0.1667, 0.2565], ["H", 0.3333, 0.5, 0.2565], ["H", 0.5, 0.8333, 0.2565], ["H", 0.5, 0.3333, 0.2565], ["H", 0.6667, 0.6667, 0.2565], ["H", 0.8333, 0.0, 0.2565], ["H", 0.6667, 0.1667, 0.2565], ["H", 0.8333, 0.5, 0.2565], ["H", 0.0, 0.8333, 0.2565], ["H", 0.0, 0.3333, 0.2565], ["O", 0.1061, 0.6823, 0.7455], ["Ti", 0.0649, 0.7622, 0.8349], ["O", 0.8923, 0.7546, 0.8443], ["O", 0.6424, 0.3204, 0.9652], ["O", 0.7095, 0.3537, 0.8352], ["O", 0.6675, 0.8154, 0.6337], ["Ti", 0.8633, 0.4189, 0.689], ["O", 0.7826, 0.0752, 0.7529], ["O", 0.9701, 0.3555, 0.7963], ["O", 0.7391, 0.889, 0.851], ["Sr", 0.8191, 0.3369, 0.9306], ["O", 0.8462, 0.6761, 0.6312], ["O", 0.5183, 0.512, 0.6325], ["Ti", 0.7058, 0.8265, 0.8897], ["O", 0.636, 0.4036, 0.9128], ["O", 0.1803, 0.3163, 0.9635], ["O", 0.0946, 0.9335, 0.752], ["O", 0.8034, 0.8237, 0.6772], ["O", 0.5482, 0.0656, 0.809], ["Ti", 0.9953, 0.7317, 0.7624], ["Ti", 0.6827, 0.6504, 0.6538], ["O", 0.8626, 0.897, 0.7297], ["Ti", 0.8835, 0.9017, 0.8253], ["Ti", 0.1342, 0.493, 0.6553], ["Ti", 0.2166, 0.6188, 0.7191], ["O", 0.828, 0.1335, 0.6337], ["O", 0.5407, 0.3766, 0.7368], ["Ti", 0.7254, 0.8674, 0.7617], ["O", 0.0179, 0.5748, 0.837], ["O", 0.159, 0.842, 0.9645], ["O", 0.2467, 0.5369, 0.7489], ["O", 0.0055, 0.1465, 0.9202], ["O", 0.0717, 0.6181, 0.6836], ["Ti", 0.1741, 0.1781, 0.9357], ["O", 0.5014, 0.9011, 0.8565], ["O", 0.9746, 0.3504, 0.6751], ["O", 0.6871, 0.246, 0.6824], ["O", 0.695, 0.8565, 0.9645], ["Sr", 0.3764, 0.8788, 0.7673], ["O", 0.5739, 0.8401, 0.7913], ["O", 0.3391, 0.3131, 0.9165], ["O", 0.4342, 0.1957, 0.6865], ["O", 0.338, 0.1654, 0.9633], ["O", 0.5282, 0.09, 0.7321], ["Ti", 0.0106, 0.73, 0.6637], ["Sr", 0.3411, 0.3977, 0.764], ["O", 0.9984, 0.5169, 0.6315], ["Ti", 0.5086, 0.3457, 0.9411], ["O", 0.8549, 0.8445, 0.9153], ["Ti", 0.9273, 0.1853, 0.7815], ["Ti", 0.7115, 0.1437, 0.7168], ["O", 0.4342, 0.0776, 0.9058], ["O", 0.8511, 0.3438, 0.7246], ["O", 0.9955, 0.9953, 0.9652], ["O", 0.6616, 0.3352, 0.6315], ["Ti", 0.8703, 0.4396, 0.8128], ["O", 0.8298, 0.0653, 0.8116], ["Ti", 0.8237, 0.0074, 0.9404], ["Sr", 0.4785, 0.8026, 0.6712], ["O", 0.9906, 0.4884, 0.9627], ["Ti", 0.3774, 0.9273, 0.8801], ["O", 0.1437, 0.8213, 0.6338], ["Ti", 0.5297, 0.2379, 0.8103], ["Sr", 0.3506, 0.5598, 0.9274], ["O", 0.7166, 0.019, 0.6913], ["Ti", 0.4295, 0.1923, 0.7257], ["Ti", 0.5299, 0.1849, 0.6531], ["O", 0.1354, 0.8368, 0.7971], ["O", 0.6129, 0.7046, 0.7419], ["O", 0.8627, 0.6898, 0.9643], ["O", 0.557, 0.6521, 0.891], ["O", 0.3693, 0.7918, 0.7177], ["O", 0.6972, 0.9695, 0.9104], ["O", 0.0762, 0.0214, 0.8235], ["O", 0.5538, 0.434, 0.7947], ["O", 0.3657, 0.1826, 0.6332], ["Ti", 0.1624, 0.0404, 0.7865], ["O", 0.8144, 0.588, 0.6814], ["O", 0.1605, 0.9886, 0.9234], ["Ti", 0.0576, 0.0071, 0.7135], ["O", 0.0183, 0.1112, 0.6866], ["O", 0.7095, 0.3208, 0.7791], ["O", 0.311, 0.811, 0.912], ["O", 0.5023, 0.0156, 0.6349], ["Ti", 0.6886, 0.4652, 0.7673], ["Ti", 0.3301, 0.9572, 0.938], ["O", 0.8203, 0.6271, 0.7397], ["O", 0.2088, 0.8666, 0.8596], ["O", 0.3063, 0.655, 0.6331], ["O", 0.0751, 0.8781, 0.6912], ["O", 0.4744, 0.995, 0.9639], ["O", 0.2632, 0.5336, 0.6861], ["O", 0.4183, 0.218, 0.8385], ["O", 0.356, 0.1393, 0.7788], ["O", 0.2433, 0.1732, 0.7236], ["O", 0.5756, 0.5965, 0.6878], ["Sr", 0.3111, 0.3289, 0.672], ["O", 0.5056, 0.4914, 0.9631], ["Ti", 0.9902, 0.8454, 0.942], ["Ti", 0.6203, 0.9582, 0.8233], ["Ti", 0.8654, 0.0213, 0.6604], ["O", 0.8395, 0.834, 0.7873], ["O", 0.3386, 0.6787, 0.9651], ["O", 0.9812, 0.9955, 0.6331], ["O", 0.8263, 0.1525, 0.9639], ["Sr", 0.5538, 0.4321, 0.8676], ["Ti", 0.7419, 0.7036, 0.7122], ["O", 0.0936, 0.1742, 0.7764], ["O", 0.8717, 0.5883, 0.7912], ["O", 0.1654, 0.3562, 0.6336]]}, "definitions": "The barrier for holes is the channel's valence edge less the insulator's, and that for electrons is the insulator's conduction edge less the channel's. By our own rule, the glass's valence edge passes over one filled level for every 20 anions, which in oxides usually puts it 0.2 to 0.7 eV under the highest, and with nitrogen can put it further. Its conduction edge passes over up to as many empty levels that are spread over fewer than ten atoms.", "run_times": ["r²SCAN and HSE06 on the channel's crystal (8 atoms): 8 s on 16 vCPUs (Intel Xeon).", "melt, quench and vibrations of the glass with PET-MAD, 6 runs (98 atoms): 1,017 to 2,001 s each on 4 vCPUs (AMD EPYC, Intel Xeon).", "r²SCAN relaxation of the glass in the DFT code, 6 runs (98 atoms): 176 to 836 s each on 16 vCPUs (Intel Xeon).", "levels of the glass in the DFT code, once with HSE06 and twice with dielectric-dependent PBE0, 6 runs (98 atoms): 339 to 502 s each on 16 vCPUs (Intel Xeon).", "melt and quench of the insulator on the channel with PET-MAD, 10 runs (278 atoms): 1,322 to 4,256 s each on 16 vCPUs (AMD EPYC).", "r²SCAN relaxation of the stack in the DFT code, 10 runs (374 atoms): 235 to 494 s each on 16 vCPUs (Intel Xeon)."]}